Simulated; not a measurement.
{"formula": "Y2Ni5C3", "space_group": "P4/mbm", "property": "electric field gradients and quadrupole couplings", "method": {"name": "r²SCAN", "program": "our DFT code", "known_error": "In our tests on 74 crystals, 83 quadrupole couplings of various elements lay typically 10% from the measured ones, and within 25% four times in five, though small ones can be far off."}, "notes": ["The gradients are for atoms at rest. Vzz is the tensor's principal value of largest size. A coupling is the size of eQVzz/h, for the isotope's tabulated quadrupole moment Q (Stone, IAEA, INDC(NDS)-0833, 2021). A site's number counts its element's sites in the structure's order."], "caution": "Some of these results are doubtful; see the notes after them.", "structure": {"cell": {"a": 8.159, "c": 3.818}, "sites": [["Y", "4g", 0.1564, 0.6564, 0], ["Ni", "2a", 0, 0, 0], ["Ni", "8j", 0.0782, 0.2118, 0.5], ["C", "2b", 0, 0, 0.5], ["C", "4h", 0.4408, 0.9408, 0.5]], "relaxed_in": "r²SCAN", "starting_structure": "a guess, made by putting other elements into another crystal's structure, and relaxing or resizing it with learned potentials"}, "values": {"sites": {"Y": {"Vzz_1e21_V_per_m2": 5.52, "asymmetry": 0.29}, "Ni1": {"Vzz_1e21_V_per_m2": -1.75, "asymmetry": 0.0, "Vzz_axis": "along c (towards a neighbouring C)", "isotope": "61Ni", "quadrupole_coupling_size_MHz": 6.86, "highest_NQR_line_MHz": 3.43}, "Ni2": {"Vzz_1e21_V_per_m2": 3.09, "asymmetry": 0.12, "Vzz_axis": "at right angles to c", "isotope": "61Ni", "quadrupole_coupling_size_MHz": 12.1, "highest_NQR_line_MHz": 6.07}, "C1": {"Vzz_1e21_V_per_m2": -0.15, "asymmetry": 0.0}, "C2": {"Vzz_1e21_V_per_m2": -2.44, "asymmetry": 0.69}}}, "ground_state": {"method": "r²SCAN", "program": "our DFT code", "energy_above_hull_meV_per_atom": 0, "magnetic_order": "none"}, "notes_on_the_results": {"notes": ["By Löwdin's projections, Ni1's d orbitals hold 8.82 electrons, and dxy + dx²−y² − (dxz + dyz)/2 − dz² is +0.34, with z along the axis of Vzz; Ni2's d orbitals hold 8.79 electrons, and dxy + dx²−y² − (dxz + dyz)/2 − dz² is −0.06, with z along the axis of Vzz. These counts move charge from anions to cations, so they compare only between sites with like neighbours, and to about 0.03 electron. A positive imbalance makes Vzz more positive, but uneven p orbitals, which aren't counted, often outweigh it.", "The gradient at Ni1 and Ni2 is less sure than the known error says. In our repeats of gradients over 0.3 × 10²¹ V/m² that passed our other checks, our DFT code's and VASP's sizes differed by over a quarter at 17 of 48 sites of Ni and 12 of 44 of Ir, against 4% of all others.", "At Y, C1 and C2, a coarser mesh of k-points may change the gradient by up to a quarter, or by 0.04 × 10²¹ V/m² where it is small."]}, "run_times": {"this_property": ["Our DFT code, r²SCAN single point with electric field gradients, 2 runs (20 atoms): 12 s (350 k-points) and 18 s (704 k-points) on 16 vCPUs (AMD EPYC).", "Our DFT code, r²SCAN single point (20 atoms, 350 k-points): 21 s on 16 vCPUs (AMD EPYC).", "Together these used 14 vCPU-minutes."]}}